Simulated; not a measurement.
{"material": "amorphous Si₀.₈Al₀.₂O₀.₇₆N₀.₇₆ on 4H-SiC", "family": "amorphous insulators on GaN and silicon carbide", "design": {"channel": "4H-SiC", "host": "Si", "guest": "Al", "share": 0.2, "nitrogen": 0.5}, "what": "one cell of amorphous Si₀.₈Al₀.₂O₀.₇₆N₀.₇₆", "formula": "Al10N38O38Si40", "method": "Quenched from the melt with the learned potential PET-MAD, which also gave the vibrations, and relaxed with its cell in r²SCAN (our DFT code). The gap with vibrations is from one snapshot, so its difference from the gap at rest is noisy. A gap is at Γ. It passes over one filled level for every 20 anions, and up to as many empty ones that are spread over fewer than ten atoms. The optical permittivity is from r²SCAN in VASP.", "check_against_measurements": {"summary": "Barriers for holes were compared with 18 photoemission values from three groups, mostly of simple oxides on GaN. A change of insulator within one group's values was 0.63 eV off, against 1.03 eV for predicting no change, but among the metal oxides alone it was hardly better than predicting no change. Barriers for electrons failed the same check (1.6 eV off, no better than no change), and oxynitrides, the interface's own dipole and the other properties are unchecked.", "properties": {"barrier for holes": {"bar": "missed, with an error in a change of 0.63 eV, where 0.5 was allowed and predicting no change gives 1.03", "least_change_taken_as_resolved": "0.65 eV"}}, "failed": {"barrier for electrons": "an error in a change of 1.63 eV, against a bar of 0.50 and 1.60 for predicting no change"}}, "known_limit": "Against 12 measured cases on GaN and SiC, ten of this method's conduction edges were within about 0.8 eV, as often high as low. MgO's was about 3 eV too low, and that of an oxide of Al and Ti 1.5 eV too high. So a change in the barrier for electrons between insulators was no better than predicting none.", "caveats": ["By our own rule, a cell is partly crystallised if its cations' strongest Bragg peak is over half a perfect crystal's. Glassy ones have 0.15 to 0.4 of it, and some lie between.", "The hybrid's gaps of these glasses can miss those of real films by about 2 eV either way. Silica's is 9.9 eV against a measured 8.9 (Afanas'ev and Stesmans, 2000), and MgO's barriers on GaN are 2.3 eV for holes and 0.1 for electrons, against a measured 1.2 and 2.8 (Supardan and colleagues, 2019)."], "quench_ps": 13.8, "partly_crystallised": false, "density_g_cm3": 2.518, "optical_permittivity_zz": 2.902, "gap_ev": {"r2scan": 3.821, "hse06": 4.772, "dielectric_dependent_pbe0": 6.388, "dielectric_dependent_pbe0_with_vibrations": 6.625}, "cations": {"Al": {"anions_around": 4.0, "median_bond_angstrom": 1.85}, "Si": {"anions_around": 3.975, "median_bond_angstrom": 1.701}}, "largest_force_left_ev_angstrom": 0.016, "structure_from_learned_potential": {"lattice_angstrom": [[11.87, 0.0, 0.0], [0.0, 11.87, 0.0], [0.0, 0.0, 11.87]], "sites_fractional": [["N", 0.9423, 0.7766, 0.6723], ["Si", 0.3835, 0.7762, 0.8589], ["N", 0.7261, 0.8086, 0.4659], ["Si", 0.3034, 0.374, 0.5214], ["N", 0.0963, 0.236, 0.9984], ["O", 0.1185, 0.9071, 0.7105], ["O", 0.5261, 0.9422, 0.7238], ["O", 0.2672, 0.0205, 0.3915], ["Al", 0.5747, 0.8044, 0.4258], ["Si", 0.8296, 0.1044, 0.6042], ["O", 0.932, 0.7653, 0.0751], ["N", 0.524, 0.797, 0.8835], ["N", 0.9992, 0.545, 0.6603], ["N", 0.6659, 0.3894, 0.9706], ["Si", 0.7539, 0.0954, 0.8408], ["O", 0.465, 0.9008, 0.4273], ["Si", 0.8006, 0.1911, 0.3701], ["N", 0.3114, 0.2379, 0.5135], ["Al", 0.86, 0.802, 0.8119], ["Si", 0.4184, 0.3213, 0.1462], ["Al", 0.6348, 0.2451, 0.0053], ["Si", 0.6183, 0.8861, 0.81], ["Si", 0.4606, 0.8362, 0.1684], ["Si", 0.2558, 0.6765, 0.7437], ["Si", 0.384, 0.9738, 0.3429], ["Al", 0.2033, 0.8345, 0.1932], ["N", 0.7241, 0.099, 0.6958], ["Si", 0.5759, 0.4407, 0.2978], ["Si", 0.6172, 0.1989, 0.7128], ["Si", 0.565, 0.3587, 0.532], ["O", 0.7211, 0.9784, 0.1864], ["N", 0.4584, 0.0865, 0.2776], ["N", 0.5579, 0.6534, 0.4798], ["N", 0.1551, 0.7515, 0.3077], ["Si", 0.0235, 0.1306, 0.5775], ["O", 0.1905, 0.4567, 0.9085], ["O", 0.8843, 0.1142, 0.8722], ["O", 0.9199, 0.211, 0.622], ["N", 0.7788, 0.7548, 0.2305], ["Si", 0.4264, 0.0306, 0.7044], ["Si", 0.209, 0.5945, 0.9237], ["O", 0.1262, 0.8615, 0.0754], ["N", 0.3908, 0.4609, 0.1106], ["N", 0.6923, 0.785, 0.0471], ["Si", 0.8527, 0.547, 0.6967], ["Si", 0.4791, 0.5658, 0.1566], ["Si", 0.5727, 0.7234, 0.9959], ["Si", 0.6868, 0.8505, 0.1786], ["O", 0.2274, 0.5964, 0.6394], ["Si", 0.9955, 0.1906, 0.3277], ["N", 0.7555, 0.5963, 0.6077], ["N", 0.4811, 0.165, 0.6929], ["N", 0.7246, 0.8204, 0.7448], ["O", 0.9585, 0.8669, 0.8956], ["N", 0.1014, 0.619, 0.4571], ["O", 0.7688, 0.1275, 0.4849], ["O", 0.9015, 0.2865, 0.3817], ["O", 0.5721, 0.8245, 0.2594], ["O", 0.4938, 0.221, 0.0704], ["Si", 0.5423, 0.1936, 0.3274], ["N", 0.8875, 0.6381, 0.8217], ["Si", 0.6844, 0.5742, 0.4827], ["Si", 0.8106, 0.7086, 0.0969], ["Si", 0.0623, 0.7539, 0.417], ["O", 0.2328, 0.5274, 0.2813], ["N", 0.1494, 0.1179, 0.6422], ["O", 0.3338, 0.7893, 0.7261], ["O", 0.14, 0.4014, 0.1094], ["Al", 0.7685, 0.762, 0.6098], ["O", 0.1397, 0.034, 0.8862], ["O", 0.3292, 0.6475, 0.4353], ["N", 0.682, 0.1865, 0.2898], ["N", 0.469, 0.7038, 0.1061], ["O", 0.8034, 0.4574, 0.7948], ["O", 0.2952, 0.2581, 0.1531], ["Si", 0.011, 0.6649, 0.7477], ["N", 0.6248, 0.3389, 0.6643], ["N", 0.3342, 0.6376, 0.8637], ["N", 0.6147, 0.5095, 0.175], ["Si", 0.0157, 0.8896, 0.6199], ["Al", 0.2415, 0.5065, 0.1388], ["O", 0.0855, 0.8532, 0.5071], ["N", 0.6368, 0.4392, 0.4326], ["Al", 0.2128, 0.1152, 0.4885], ["O", 0.6815, 0.9854, 0.8873], ["O", 0.5072, 0.9376, 0.0886], ["N", 0.9378, 0.0077, 0.6006], ["N", 0.0675, 0.1475, 0.4426], ["Si", 0.1588, 0.2618, 0.1266], ["Si", 0.2118, 0.6313, 0.3629], ["Al", 0.6845, 0.3691, 0.818], ["O", 0.9732, 0.0081, 0.0582], ["Si", 0.8757, 0.5272, 0.9204], ["Al", 0.4399, 0.0711, 0.1194], ["Si", 0.1162, 0.5418, 0.5735], ["Si", 0.7625, 0.1078, 0.1909], ["N", 0.8026, 0.5752, 0.0377], ["N", 0.5368, 0.2247, 0.474], ["N", 0.4985, 0.3224, 0.2683], ["Si", 0.2766, 0.9943, 0.9267], ["Si", 0.4311, 0.1707, 0.5558], ["O", 0.1787, 0.4221, 0.5351], ["N", 0.66, 0.2108, 0.8532], ["Si", 0.6735, 0.5072, 0.0425], ["N", 0.9692, 0.4352, 0.9441], ["N", 0.4267, 0.4455, 0.519], ["O", 0.9331, 0.7625, 0.3882], ["O", 0.0904, 0.222, 0.2347], ["N", 0.3142, 0.0226, 0.7894], ["Al", 0.0091, 0.1078, 0.956], ["Si", 0.9981, 0.8775, 0.027], ["O", 0.7749, 0.601, 0.3839], ["O", 0.3204, 0.0644, 0.0311], ["O", 0.2008, 0.6212, 0.0564], ["Si", 0.0891, 0.3813, 0.971], ["O", 0.7374, 0.163, 0.07], ["O", 0.591, 0.5916, 0.9681], ["Si", 0.1763, 0.0261, 0.7439], ["Si", 0.8033, 0.7357, 0.3685], ["Si", 0.4435, 0.5767, 0.4468], ["O", 0.4697, 0.5431, 0.3071], ["N", 0.1311, 0.6743, 0.8222], ["O", 0.3098, 0.8611, 0.9405], ["O", 0.3811, 0.0406, 0.572], ["N", 0.8825, 0.1155, 0.2717], ["N", 0.3443, 0.883, 0.2306]]}, "structure_after_r2scan": {"lattice_angstrom": [[11.855, -0.035, -0.23], [-0.035, 11.81, 0.09], [-0.23, 0.09, 11.938]], "sites_fractional": [["N", 0.9395, 0.7768, 0.6719], ["Si", 0.3828, 0.7776, 0.8598], ["N", 0.7282, 0.809, 0.4647], ["Si", 0.302, 0.3731, 0.518], ["N", 0.0974, 0.2359, 0.9988], ["O", 0.1172, 0.9065, 0.7157], ["O", 0.5257, 0.9413, 0.7181], ["O", 0.2679, 0.0194, 0.3846], ["Al", 0.5765, 0.8046, 0.4248], ["Si", 0.8332, 0.1085, 0.6048], ["O", 0.9305, 0.7672, 0.0767], ["N", 0.5241, 0.7997, 0.882], ["N", 0.9984, 0.5429, 0.6614], ["N", 0.6618, 0.3907, 0.9682], ["Si", 0.7551, 0.097, 0.84], ["O", 0.469, 0.9027, 0.4285], ["Si", 0.803, 0.1942, 0.3682], ["N", 0.3102, 0.237, 0.5062], ["Al", 0.8612, 0.8006, 0.8102], ["Si", 0.4168, 0.3218, 0.1457], ["Al", 0.6309, 0.2449, 0.0025], ["Si", 0.6193, 0.8843, 0.8059], ["Si", 0.4595, 0.8363, 0.1679], ["Si", 0.255, 0.676, 0.7461], ["Si", 0.3854, 0.973, 0.3411], ["Al", 0.202, 0.8359, 0.1968], ["N", 0.729, 0.1051, 0.6947], ["Si", 0.5762, 0.4411, 0.2968], ["Si", 0.6184, 0.1999, 0.7096], ["Si", 0.5637, 0.3584, 0.5295], ["O", 0.7168, 0.9775, 0.1939], ["N", 0.4595, 0.0855, 0.2765], ["N", 0.5599, 0.6522, 0.476], ["N", 0.1519, 0.7551, 0.3115], ["Si", 0.0271, 0.1303, 0.5736], ["O", 0.187, 0.4568, 0.9101], ["O", 0.886, 0.1166, 0.8726], ["O", 0.9285, 0.2129, 0.62], ["N", 0.783, 0.754, 0.2326], ["Si", 0.4245, 0.0298, 0.7036], ["Si", 0.21, 0.5947, 0.9253], ["O", 0.1284, 0.8599, 0.0741], ["N", 0.3867, 0.4617, 0.11], ["N", 0.6897, 0.7859, 0.0512], ["Si", 0.8524, 0.5432, 0.6983], ["Si", 0.4786, 0.5667, 0.1525], ["Si", 0.5695, 0.7257, 0.9973], ["Si", 0.6868, 0.8484, 0.182], ["O", 0.2271, 0.5943, 0.6437], ["Si", 0.9967, 0.1898, 0.3257], ["N", 0.7552, 0.5958, 0.6087], ["N", 0.4821, 0.1628, 0.6887], ["N", 0.7233, 0.8177, 0.7429], ["O", 0.9587, 0.8672, 0.8953], ["N", 0.1022, 0.6187, 0.4592], ["O", 0.7713, 0.136, 0.4849], ["O", 0.9064, 0.2887, 0.3759], ["O", 0.5732, 0.8213, 0.2604], ["O", 0.4917, 0.2238, 0.0702], ["Si", 0.543, 0.1933, 0.3279], ["N", 0.8897, 0.6362, 0.8208], ["Si", 0.6853, 0.5734, 0.4823], ["Si", 0.8101, 0.7098, 0.0993], ["Si", 0.0649, 0.7564, 0.4215], ["O", 0.2283, 0.5293, 0.2827], ["N", 0.1539, 0.1156, 0.6393], ["O", 0.3314, 0.79, 0.7265], ["O", 0.14, 0.4003, 0.1114], ["Al", 0.7692, 0.7617, 0.6095], ["O", 0.1428, 0.0363, 0.8844], ["O", 0.3303, 0.6475, 0.4337], ["N", 0.6812, 0.1878, 0.2888], ["N", 0.467, 0.7058, 0.1034], ["O", 0.8013, 0.4561, 0.7971], ["O", 0.2955, 0.255, 0.1561], ["Si", 0.0105, 0.6638, 0.7466], ["N", 0.6229, 0.3409, 0.6639], ["N", 0.3345, 0.6379, 0.8672], ["N", 0.6143, 0.5088, 0.1737], ["Si", 0.0154, 0.8895, 0.6207], ["Al", 0.2399, 0.5075, 0.1421], ["O", 0.0902, 0.853, 0.5144], ["N", 0.6374, 0.4381, 0.4325], ["Al", 0.2164, 0.1068, 0.4882], ["O", 0.6851, 0.9837, 0.8823], ["O", 0.5054, 0.9394, 0.0901], ["N", 0.9384, 0.0087, 0.5982], ["N", 0.0695, 0.1435, 0.4406], ["Si", 0.1588, 0.2601, 0.1283], ["Si", 0.2083, 0.6318, 0.3647], ["Al", 0.6803, 0.37, 0.8178], ["O", 0.977, 0.0082, 0.0575], ["Si", 0.8736, 0.5279, 0.9229], ["Al", 0.441, 0.0728, 0.1203], ["Si", 0.1152, 0.5397, 0.5762], ["Si", 0.7584, 0.1074, 0.1931], ["N", 0.8003, 0.5775, 0.036], ["N", 0.5369, 0.2223, 0.4736], ["N", 0.4978, 0.3227, 0.2686], ["Si", 0.2789, 0.9938, 0.927], ["Si", 0.4301, 0.1696, 0.5519], ["O", 0.1788, 0.4209, 0.5381], ["N", 0.6591, 0.21, 0.8521], ["Si", 0.6712, 0.5073, 0.0419], ["N", 0.9656, 0.4345, 0.951], ["N", 0.4272, 0.4438, 0.5131], ["O", 0.9342, 0.7657, 0.3973], ["O", 0.0906, 0.2198, 0.2341], ["N", 0.3173, 0.0223, 0.7914], ["Al", 0.0131, 0.1077, 0.9552], ["Si", 0.9987, 0.8774, 0.0268], ["O", 0.7765, 0.6009, 0.3875], ["O", 0.32, 0.0647, 0.0318], ["O", 0.2005, 0.6218, 0.0562], ["Si", 0.0877, 0.3815, 0.9729], ["O", 0.7313, 0.1598, 0.0705], ["O", 0.5845, 0.593, 0.9707], ["Si", 0.1779, 0.0257, 0.7446], ["Si", 0.8053, 0.7363, 0.3715], ["Si", 0.4444, 0.5761, 0.4421], ["O", 0.4706, 0.5452, 0.3031], ["N", 0.132, 0.6744, 0.8211], ["O", 0.3107, 0.8597, 0.9412], ["O", 0.3722, 0.0405, 0.5714], ["N", 0.8808, 0.1159, 0.2725], ["N", 0.3457, 0.8791, 0.2317]]}, "run_times": ["r²SCAN and HSE06 on the channel's crystal in our DFT code (8 atoms): 8 s on 16 vCPUs (Intel Xeon).", "melt, quench and vibrations of the glass with PET-MAD, 6 runs (126 atoms): 1,090 to 1,171 s each on 4 vCPUs (Intel Xeon).", "r²SCAN relaxation of the glass in our DFT code, 5 runs (126 atoms): 115 to 308 s each on 16 vCPUs (AMD EPYC, Intel Xeon).", "levels of the glass in our DFT code, once with HSE06 and twice with dielectric-dependent PBE0, 5 runs (126 atoms): 149 to 231 s each on 16 vCPUs (AMD EPYC).", "r²SCAN relaxation of the glass in our DFT code, with no result: 765 s on 16 vCPUs (Intel Xeon).", "melt and quench of the insulator on the channel with PET-MAD, 10 runs (301 atoms): 784 to 2,051 s each on 16 vCPUs (AMD EPYC, Intel Xeon).", "r²SCAN relaxation of the stack in our DFT code, 10 runs (397 atoms): 157 to 640 s each on 16 vCPUs (AMD EPYC, Intel Xeon)."]}